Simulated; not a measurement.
{"material": "amorphous Fe₅₈Nb₁₆Si₁₆B₁₀", "nominal_atomic_percent": {"B": 10.0, "Fe": 58.0, "Nb": 16.0, "Si": 16.0}, "how_its_cells_were_made": "The learned potential PET-OMat-S 1.0 cooled 4 melts of about 100 atoms (starting temperature 3100 to 3300 K) at 85 to 92 K/ps, with its pressure corrected to DFT's, to 45% of their starting temperature, and then to 300 K in a few ps. VASP, in r²SCAN at one k-point, with collinear spin from a ferromagnetic start, then relaxed each glass's atoms and volume at 0 K. So fast a quench leaves more disorder than a real glass has, and the composition may really crystallise or unmix.", "cell": "Number 2 of 4. One cell's values scatter about the glass's.", "atoms_in_the_cell": {"B": 10, "Fe": 58, "Nb": 16, "Si": 16}, "structure": {"method": "A learned potential's quench, relaxed in r²SCAN by VASP.", "cubic_cell_side_angstrom": 10.687, "positions_angstrom": {"B": [[6.41, 6.52, 6.87], [2.85, 0.12, 5.34], [4.56, 0.54, 5.9], [5.53, 4.8, 10.21], [10.57, 10.03, 4.13], [0.3, 5.06, 3.72], [4.19, 5.83, 9.76], [6.39, 3.39, 7.22], [7.61, 0.76, 3.17], [7.83, 10.18, 6.07]], "Fe": [[1.63, 3.99, 1.8], [5.86, 0.61, 1.99], [10.04, 6.07, 7.22], [10.4, 1.58, 7.33], [6.14, 6.8, 9.09], [4.64, 0.57, 8.23], [5.32, 8.82, 2.67], [6.87, 7.02, 2.92], [3.04, 9.3, 7.31], [1.12, 5.39, 5.78], [7.8, 5.05, 7.25], [1.09, 1.44, 9.28], [4.15, 0.17, 3.73], [2.58, 1.98, 0.43], [8.55, 6.32, 9.31], [10.3, 3.04, 3.19], [3.51, 10.49, 1.37], [8.55, 9.4, 4.11], [1.58, 9.31, 4.92], [4.19, 8.93, 5.19], [0.11, 2.07, 0.94], [9.99, 9.8, 6.12], [5.05, 4.97, 8.03], [8.88, 5.18, 3.12], [9.67, 0.66, 2.71], [2.43, 0.95, 7.19], [3.54, 4.1, 10.62], [3.78, 7.68, 9.14], [7.02, 0.81, 9.64], [9.42, 2.03, 9.58], [4.81, 6.48, 4.28], [8.6, 0.02, 7.92], [7.75, 6.12, 5.04], [7.96, 2.9, 2.96], [0.19, 6.02, 9.63], [9.49, 7.79, 0.25], [4.03, 4.4, 3.33], [3.16, 8.17, 0.94], [1.65, 3.26, 6.79], [6.32, 10.43, 4.61], [8.24, 1.66, 1.04], [9.98, 4.0, 5.48], [7.32, 5.24, 1.01], [6.52, 1.18, 6.78], [1.76, 3.66, 4.15], [9.71, 10.41, 10.32], [4.45, 2.69, 6.81], [8.33, 2.56, 7.35], [5.36, 2.77, 9.1], [5.69, 4.79, 5.72], [3.25, 2.12, 4.93], [2.94, 10.35, 9.6], [0.89, 7.89, 7.22], [9.86, 8.41, 8.68], [8.53, 1.3, 5.14], [10.18, 4.0, 8.29], [0.22, 6.11, 1.79], [4.48, 7.04, 6.78]], "Nb": [[10.46, 7.25, 4.68], [2.29, 6.45, 3.19], [9.6, 4.36, 0.62], [8.29, 7.95, 6.87], [1.63, 0.8, 2.99], [5.78, 3.18, 1.2], [0.6, 1.35, 5.22], [7.89, 9.7, 1.49], [1.28, 8.26, 10.03], [4.82, 6.23, 1.34], [2.31, 5.51, 8.26], [5.94, 9.27, 7.39], [0.39, 8.9, 2.21], [5.75, 2.25, 4.25], [7.51, 3.83, 9.46], [5.34, 9.26, 10.48]], "Si": [[3.7, 2.24, 2.51], [0.65, 10.15, 8.08], [7.72, 9.02, 9.45], [4.8, 1.11, 10.58], [2.48, 7.28, 5.69], [6.41, 8.13, 4.97], [2.26, 6.03, 0.4], [9.0, 7.46, 2.51], [2.92, 8.97, 3.08], [3.39, 4.7, 5.68], [3.03, 2.73, 8.74], [6.38, 4.77, 3.28], [7.69, 3.61, 5.28], [1.23, 10.68, 0.56], [1.18, 3.72, 10.07], [7.06, 7.47, 0.58]]}}, "density": {"method": "The volume that VASP's r²SCAN gave after the learned potential's quench.", "known_error": "Against 31 measured amorphous metals it was 3% high on average, and its root-mean-square error in a change was 9%.", "g_per_cm3": 7.19}}